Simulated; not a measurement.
{"formula": "Sn3BrCl5", "space_group": "C2/m", "property": "Bader charges", "method": {"name": "r²SCAN+rVV10, with Bader's analysis of the density", "program": "our DFT code", "known_error": "In our tests on over 100 crystals, our DFT code's and VASP's mean charges of an element differed by 0.01 e in the median, and by about 0.3 e at most, in perchlorates, where our DFT code's match a calculation with all the electrons."}, "notes": ["A Bader charge is not an oxidation state: in a salt it's usually smaller, and in an alloy it also counts how the atoms share the space.", "Our own script averages the atoms' charges, and gives any maximum of the density on a bond between two like atoms of a non-metal or metalloid to those atoms.", "The values leave out spin–orbit coupling.", "The remaining notes are on the crystal's structure and ground state.", "The gap of a halide in r²SCAN+rVV10 is typically 25 to 35% too narrow, by our tests.", "With spin–orbit coupling a gap in r²SCAN+rVV10 is usually too narrow, so it needn't be nearer the real one than the gap without."], "structure": {"cell": {"a": 12.233, "b": 9.223, "c": 10.762, "beta": 110.27}, "sites": [["Sn", "2a", 0, 0, 0], ["Sn", "2c", 0, 0, 0.5], ["Sn", "4i", 0.3321, 0, 0.8251], ["Sn", "4i", 0.357, 0, 0.316], ["Br", "4i", 0.1143, 0, 0.2944], ["Cl", "4g", 0, 0.3037, 0], ["Cl", "4i", 0.2284, 0, -0.0046], ["Cl", "4i", 0.3894, 0, 0.5637], ["Cl", "8j", 0.1581, 0.1961, 0.6758]], "relaxed_in": "r²SCAN+rVV10", "starting_structure": "a calculated one from the Alexandria database"}, "values": {"mean_charges_e": {"Sn": 1.34, "Br": -0.6, "Cl": -0.68}, "mean_basin_volumes_Å3": {"Sn": 24.0, "Br": 39.4, "Cl": 33.9}}, "ground_state": {"method": "r²SCAN+rVV10", "program": "our DFT code", "energy_above_hull_meV_per_atom": 75, "magnetic_order": "none"}, "run_times": {"this_property": ["Our DFT code, r²SCAN+rVV10 single point with Bader charges (18 atoms, 75 k-points): 25 s on 16 vCPUs (Intel Xeon)."]}}